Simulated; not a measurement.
{"formula": "LaAs2P3", "space_group": "P2_1/m", "property": "point defect", "of": {"defect": "interstitial H"}, "method": {"name": "r²SCAN supercell at one k-point, searched from several starting structures in PBEsol, corrected for its size, and set against HSE06's band edges", "program": "VASP 6.6.1, with our DFT code for the band edges and the permittivity, and pydefect 0.10.1 for the correction", "known_error": "Hydrogen's levels were 0.07 eV from measured ones on average in eight semiconductors; formation energies were 0.5 eV off for Schottky and Frenkel pairs, nearly all in halides, and a like calculation of neutral oxygen vacancies was 0.8 eV off; those tests had no host whose gap r²SCAN closes."}, "notes": ["Charges from +3 to −1 were calculated, in a supercell of 48 atoms whose images lie 9.9 Å apart. There, at one mean-value k-point, away from Γ, VASP relaxed 20 defect structures with PBEsol, and then, with r²SCAN, the best at each charge that the defect held. A relaxation stops, often at its first step in the second functional, once it is predicted to gain under 4 meV more in the first or 8 meV in the second, and that gain is counted. One that runs out of steps may have up to 50 meV left. The size correction (after Kumagai and Oba) uses a static permittivity of 15 to 20 by axis, from our DFT code's perturbation theory with r²SCAN. That functional gives this crystal next to no gap, so the permittivity is a rough one, from a coarse k-mesh that avoids the points of high symmetry, and with the response to a field in HSE06.", "H₂ is taken as no richer than at 1000 K and 1 bar, and all else is at 0 K."], "caution": "Some of these results are doubtful; see the notes after them.", "structure": {"cell": {"a": 4.967, "b": 9.854, "c": 5.771, "beta": 107.26}, "sites": [["La", "2e", 0.0807, 0.25, 0.3861], ["As", "4f", 0.2785, 0.5517, 0.3778], ["P", "2e", 0.2837, 0.25, 0.9325], ["P", "4f", 0.3841, 0.593, 0.0219]], "relaxed_in": "r²SCAN", "starting_structure": "a calculated one, made by putting other elements into a structure from the Materials Project or the Crystallography Open Database and relaxing it with the learned potential PET-OMat"}, "values": {"host_band_gap_eV": 0.09, "stable_charges": [1, 0], "transition_levels": [{"charges": "+1/0", "above_valence_band_eV": 0.07, "below_conduction_band_eV": 0.02, "kind": "shallow donor"}], "formation_energy_with_fermi_level_at_valence_band_top_eV": {"+1": 1.61, "0": 1.68, "-1": 1.8}, "formation_energy_with_fermi_level_in_mid_gap_eV": 1.65, "growth_for_these_energies": {"favours_the_defect": "most", "chemical_potentials_from_elements_at_0_K_eV": {"H": -0.71}, "in_equilibrium_with": ["H₂ gas at 1000 K and 1 bar"]}}, "ground_state": {"method": "r²SCAN", "program": "our DFT code", "energy_above_hull_meV_per_atom": 11, "magnetic_order": "none"}, "notes_on_the_results": {"notes": ["Aligned by the mean electrostatic potential, HSE06's valence-band top lies 0.10 eV below r²SCAN's, and its conduction-band bottom 0.08 eV above r²SCAN's, whose bands overlap by 0.09 eV with the supercell's settings. Since its bands meet or nearly do, r²SCAN's edges needn't be the same states as HSE06's, so whatever rests on them is rough. Unless it is said below, a deep level stays put while those edges move, so its depth changes by that edge's shift.", "The level (+1/0) is shallow: no deeper state of its electron was found by a search that began in PBEsol, and a hydrogen-like model with a calculated band mass of 0.47 free-electron masses binds it by roughly 0.02 eV. No negative state was found to be stable in the gap (though the crossing (+1/−1) lies only 0.01 eV inside the conduction band).", "At a charge of +1, it has 1 As at 1.60 Å.", "At a charge of −1 it or the atoms near it can rearrange, but the best such structure that was found misses being stable by 0.03 eV where it comes nearest: it has 2 P at 1.67 to 1.94 Å.", "Much of the conduction-band bottom lies on La, whose 4f levels r²SCAN misplaces, so the defect's levels are less sure than usual.", "The level (+1/0) lies so near the valence-band top that the charge +1 may not be stable. Only its likeliest places were calculated, so a lower one may have been missed. With so narrow a gap in r²SCAN the bands are far from parabolic, so the band mass is rough, and so is a shallow level's depth. Only the nearest neighbours are listed, so longer bonds may be left out.", "The remaining notes are on the crystal's structure and ground state.", "The ground state's bands, in r²SCAN, touch or overlap only slightly, and that functional can close a real gap."]}, "run_times": {"this_property": ["Our DFT code, r²SCAN single point (12 atoms, 40 k-points): 13 s on 4 vCPUs (Intel Xeon Platinum 8259CL).", "Our DFT code, HSE06 single point with band energies, 2 runs (12 atoms, 72 k-points): 3.0 min (bands at 5 k-points) and 4.8 min (bands at 4 k-points) on 16 vCPUs (AMD EPYC).", "Our DFT code, r²SCAN single point with band energies (12 atoms, 90 k-points, bands at 4 k-points): 10 s on 4 vCPUs (AMD EPYC 9R45).", "Our DFT code, r²SCAN DFPT permittivity and Born charges with their ground state (12 atoms, 40 k-points): 28 min on 4 vCPUs (Intel Xeon Platinum 8259CL).", "Our DFT code, HSE06 DFPT permittivity and Born charges with their ground state (12 atoms, 40 k-points): 54 min on 32 vCPUs (Intel Xeon).", "Our DFT code, r²SCAN DFPT Γ-point phonons with their ground state (12 atoms, 40 k-points): 45 min on 4 vCPUs (Intel Xeon 6975P-C).", "pydefect, finite-size charge corrections, 20 runs: 2 to 3 s each on 4 vCPUs (AMD EPYC), summing to 57 s.", "Its runs, timed or not, include those on the perfect crystal, and any on an element, but not those behind its hull of competing phases."]}}